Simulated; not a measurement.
{"formula": "Rb3AuPo", "space_group": "P6_3/m", "property": "relaxed structure and formation energy", "method": {"name": "r²SCAN+rVV10", "program": "our DFT code", "known_error": "On compounds with a large volume per atom in our tests, it missed measured formation enthalpies by 0.06 eV per atom and volumes by 1.7% on average."}, "notes": ["A learned potential took the relaxation's first steps, and DFT finished it. No distortion of lower symmetry was looked for, except any that an order of spins or orbitals brings, so the crystal may be unstable against one.", "The values with spin–orbit coupling rest on a further run, with no atom moved. All the others leave it out. In our tests on six compounds, our DFT code and VASP differed by 0.01 eV per atom on average in the coupling's effect on the formation energy.", "The hull is built from a list of measured and predicted phases of these elements, in the same method. Most of those were relaxed by a learned potential and then loosely by DFT, which in a few left the potential's cell as it was.", "In our tests the cohesive energies of 22 transition metals missed by 0.4 eV per atom on average, and a compound carries its elements' errors in proportion.", "Without spin–orbit coupling, which lowers free atoms of Tl, Pb, Bi and Po, the cohesive energy is too high.", "The density takes Po's mass number as 209.", "The states at the Fermi level are averaged over about 0.1 eV.", "The formation energy is relative to bcc Rb, fcc Au and simple cubic Po.", "Nearly all the compounds of Po from which the hull is built are copies of like elements' compounds, so a missing competing phase is likelier than usual.", "Polonium has no stable isotope, so this crystal is radioactive."], "values": {"formation_energy_eV_per_atom": -0.729, "energy_above_hull_meV_per_atom": 16, "cohesive_energy_eV_per_atom": 2.48, "band_gap_eV": 0.0, "states_at_fermi_level_per_eV_per_atom": 0.24, "unenhanced_sommerfeld_coefficient_mJ_per_K2_per_mol_of_atoms": 0.56, "density_g_per_cm3": 5.11, "volume_Å3_per_atom": 43.07, "magnetic_order": "none", "formation_energy_with_spin_orbit_eV_per_atom": -0.684, "band_gap_with_spin_orbit_eV": 0.0, "states_at_fermi_level_with_spin_orbit_per_eV_per_atom": 0.2, "dimensions_of_bonding": 3, "is_polar": false, "nearest_neighbours_Å": {"Au–Au": 2.67, "Rb–Au": 3.31, "Rb–Po": 3.75}, "neighbours": {"Rb": "1 Au at 3.31 Å, 3 Po (2 at 3.75 and 1 at 3.81 Å) and 6 Rb (4 at 4.25 and 2 at 4.36 Å) [2 more Au at 4.25 Å]", "Au": "2 Au at 2.67 Å (180° apart) and 3 Rb at 3.31 Å", "Po": "9 Rb (6 at 3.75 and 3 at 3.81 Å) [tricapped trigonal prism]"}, "lowest_mixture_of_other_formulas": [{"formula": "Rb2Po", "space_group": "Pnma", "share_of_atoms": 0.6, "formation_energy_eV_per_atom": -1.068, "structure_is_by_analogy": true}, {"formula": "RbAu", "space_group": "Cmcm", "share_of_atoms": 0.4, "formation_energy_eV_per_atom": -0.26, "structure_is_from": "Alexandria"}], "energy_above_that_mixture_meV_per_atom": 16}, "structure": {"cell": {"a": 9.648, "c": 5.344}, "sites": [["Rb", "6h", 0.3764, 0.0814, 0.25], ["Au", "2a", 0, 0, 0.25], ["Po", "2c", "1/3", "2/3", 0.25]], "relaxed_in": "r²SCAN+rVV10", "before_relaxation": {"source": "a guess, made by putting other elements into another crystal's structure, with its cell estimated from like compounds, by learned potentials and a fit to DFT's volumes", "space_group": "P2_1/m", "cell": {"a": 9.709, "b": 5.394, "c": 9.801, "beta": 119.62}, "sites": [["Rb", "2e", 0.0801, 0.25, 0.2007], ["Rb", "2e", 0.2972, 0.25, 0.8797], ["Rb", "2e", 0.6207, 0.25, 0.4189], ["Au", "2e", 0.0003, 0.25, 0.5001], ["Po", "2e", 0.6672, 0.25, 0.8334]]}}, "notes_on_the_results": {"notes": ["The crystal's relaxation began in space group P2_1/m with 10 atoms in the primitive cell, and ended within 0.03 Å of the higher symmetry of space group P6_3/m.", "The RbAu in the mixture lies 20 meV per atom below a measured form, which is in space group Pm-3m (COD 1517938).", "No other structure of this formula was found to lie lower.", "No moments survive from a start with parallel spins.", "It has no gap, as the valence and conduction bands overlap, by at least 0.24 eV.", "With spin–orbit coupling it has no gap, as the valence and conduction bands overlap by at least 0.11 eV. Without it there is none, as they overlap by at least 0.24 eV. The two overlaps come from different k-points, so a change in them needn't all be the coupling's."]}, "run_times": {"relaxation_and_ground_state": ["The learned potential PET-MAD, first guess at the structure, which DFT may not use (10 atoms): 15 s on 4 vCPUs (AMD EPYC).", "Our DFT code, r²SCAN+rVV10 single point (10 atoms, 24 k-points, spin-polarised): 44 s on 4 vCPUs (AMD EPYC).", "Our DFT code, r²SCAN+rVV10 single point, 2 runs (10 atoms, 105 k-points, light settings): 7 s and 21 s (spin-polarised) on 16 vCPUs.", "Our DFT code, r²SCAN+rVV10 relaxation, 2 runs (10 atoms): 3.1 min (210 k-points, 7 steps) and 4.2 min (96 k-points, 17 steps) on 16 vCPUs (Intel Xeon).", "Our DFT code, r²SCAN+rVV10 single point with band energies, 3 runs (10 atoms, 120 k-points): from 20 s (bands at 110 k-points) to 35 s (bands at 69 k-points) on 16 vCPUs, summing to 79 s.", "Our DFT code, r²SCAN+rVV10 single point with density of states (10 atoms, 48 k-points, 384-point k-mesh for the density of states): 40 s on 16 vCPUs (Intel Xeon).", "Our DFT code, r²SCAN+rVV10+SOC single point with density of states (10 atoms, 48 k-points, 384-point k-mesh for the density of states): 4.7 min on 16 vCPUs (Intel Xeon).", "Our DFT code, r²SCAN+rVV10+SOC single point with band energies (10 atoms, 48 k-points, bands at 16 k-points): 2.0 min on 16 vCPUs (Intel Xeon).", "Together these used 4.5 vCPU-hours."]}}